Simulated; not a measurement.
{"material": "amorphous W₆₁Ni₃₉", "nominal_atomic_percent": {"Ni": 39.0, "W": 61.0}, "how_its_cells_were_made": "The learned potential PET-MAD-S 1.6 cooled 6 melts of about 100 atoms (starting temperature 2500 to 2700 K) at 20 to 21 K/ps, with its pressure corrected to DFT's, to 45% of their starting temperature, and then to 300 K in a few ps. VASP, in r²SCAN at one k-point, without spin, then relaxed each glass's atoms and volume at 0 K. So fast a quench leaves more disorder than a real glass has, and the composition may really crystallise or unmix.", "cells": 6, "density": {"method": "The volume that VASP's r²SCAN gave after the learned potential's quench.", "known_error": "Against 31 measured amorphous metals it was 3% high on average, and its root-mean-square error in a change was 9%.", "g_per_cm3": 16.0}, "resistivity": {"method": "Calculated by the Kubo–Greenwood formula, in r²SCAN without spin, by our plane-wave PAW DFT code, at 500 eV on a shifted 3×3×3 mesh. The formula's delta function is broadened to a half-width of 0.1 eV at 1/e of its height. The cells' conductivities are averaged over the axes and then over the cells. The structure is VASP's relaxed one, with no thermal motion, so the temperature enters only by the Fermi function. Spin–orbit coupling, localisation beyond the cell, and a real sample's impurities, voids and surfaces are left out.", "known_error": "It narrowly missed our bar on 93 measured amorphous metals with under 40% of Mn, Fe and Co. It was about 10% low on average, and the root-mean-square error of the logarithm was 26% (32% among films), against 53% for one constant. By a split made afterwards, the 71 that are based on transition metals give 21% against 28%, with 83% of clearly different pairs in the right order, where our bar is 85%. All ten that measure over 300 µΩ cm came out at 0.4 to 0.7 of that. Only one of the 93 held nitrogen, and none was a boride or phosphide of an early transition metal.", "numerical_tests": "In tests on other cells, a 4×4×4 mesh moved seven resistivities by −2 to +7%. In PBEsol, 200 atoms moved three glasses' by about 1%, and raised a better conductor's by 19%. Our own sum on VASP's matrix elements agreed within 3% in three cells, in r²SCAN and PBEsol.", "cautions": ["Some of these results are doubtful; see the notes after them."], "at_300_k_microohm_cm": 137.0, "its_standard_error_over_the_cells": 3.0, "by_cell_microohm_cm": {"1": 141.0, "2": 140.0, "3": 145.0, "4": 137.0, "5": 134.0, "6": 125.0}, "at_other_broadenings_microohm_cm": {"0.05 eV": 139.0, "0.2 eV": 135.0, "0.4 eV": 131.0}, "notes_on_the_results": {"cautions": ["In cell 5, Bragg reflections are stronger than in most of our glasses, and such partial order can lower the resistivity.", "In cells 2 and 5, the program found no broadening at which the conductivity is level at 300 K.", "Among the checked alloys that were calculated at 100 to 200 µΩ cm, one constant did as well as this method (22%), so a small difference from another such alloy may not be real."]}}, "thermal_conductivity": {"method": "The electrons' part is from the same Kubo–Greenwood sums, in r²SCAN without spin, by our plane-wave PAW DFT code. The vibrations' part is by the harmonic theory of Allen and Feldman, in r²SCAN without spin, by our plane-wave PAW DFT code. That relaxed the atoms of cells 1 and 2 again, and found the force constants by perturbation theory, at 500 eV and Γ with the levels smeared by 0.2 eV. They were interpolated to 4×4×4 wavevectors, and the theory's delta function was given a standard deviation of 0.5 to 0.51 meV. The structure is frozen at every temperature. Anharmonicity and the long free paths of sound waves are left out.", "known_error": "It failed our check on 17 totals from laboratories, with a root-mean-square error of the logarithm of 44%, against 42% for a guess from one resistivity for all. Without one paper's three Fe–Sn films, whose values are indirect, those are 27 and 39%. By a split made afterwards, the seven non-magnetic ones, all bulk glasses of Zr or Pd, give 9 and 15%, but are too few to judge by. The electrons' part has the resistivity's error. In five non-magnetic glasses the vibrations' part was 0.4 to 0.8 of what the measured total leaves after the Wiedemann–Franz law. Only room temperature was compared.", "total_at_300_k_w_per_m_k": 5.91, "electrons_part_at_300_k_w_per_m_k": 5.36, "their_lorenz_number_v2_per_k2": 2.44e-08, "vibrations_part_at_300_k_w_per_m_k": 0.55, "total_by_temperature_w_per_m_k": {"100 K": 2.24, "150 K": 3.19, "200 K": 4.1, "250 K": 5.01, "300 K": 5.91, "400 K": 7.73, "500 K": 9.56, "600 K": 11.4}}, "thermopower": {"method": "The same Kubo–Greenwood sums, in r²SCAN without spin, by our plane-wave PAW DFT code.", "known_error": "It isn't converged in the mesh or the broadening, and halving or doubling that flipped its sign in about a third of 270 alloys. In three papers' nine glasses, eight of them based on Ca or Ga, its sign was right, and its root-mean-square error was 4 µV/K, against 6 for guessing zero. It didn't follow their changes with composition.", "at_300_k_microvolt_per_k": 1.6, "its_standard_error_over_the_cells": 0.4, "at_other_broadenings_microvolt_per_k": {"0.05 eV": 1.6, "0.2 eV": 1.6}}, "density_of_states": {"method": "Our sums over the same levels, in r²SCAN without spin, by our plane-wave PAW DFT code, each broadened by exp(−x²/s²) with s = 0.15 eV, and counting both spins.", "known_error": "It wasn't checked against measurements. A measured Sommerfeld coefficient is larger than the bare one, by the electrons' coupling to vibrations and spins.", "at_the_fermi_level_per_ev_and_atom": 0.8, "bare_sommerfeld_coefficient_mj_per_k2_and_mole_of_atoms": 1.9, "by_depth_below_the_fermi_level_per_ev_and_atom": {"0.5 eV": 1.01, "1 eV": 1.23, "1.5 eV": 1.4, "2 eV": 1.52, "2.5 eV": 1.62, "3 eV": 1.75, "3.5 eV": 1.61, "4 eV": 1.08, "4.5 eV": 0.71, "5 eV": 0.79, "5.5 eV": 0.83, "6 eV": 0.4, "6.5 eV": 0.24, "7 eV": 0.1, "7.5 eV": 0.14, "8 eV": 0.07}}, "thermodynamics": {"method": "Our harmonic sums over the modes of cells 1 and 2, in r²SCAN without spin, by our plane-wave PAW DFT code, at constant volume and with no part for electrons or spins.", "known_error": "They weren't checked against measurements. They leave out anharmonicity, expansion, the glass transition and the configurational entropy.", "heat_capacity_j_per_g_k": {"100 K": 0.12, "150 K": 0.149, "200 K": 0.163, "250 K": 0.17, "300 K": 0.174, "400 K": 0.179, "500 K": 0.181, "600 K": 0.182}, "vibrational_entropy_at_300_k_j_per_k_and_mole_of_atoms": 34.9, "zero_point_energy_mev_per_atom": 30.0}, "run_times": ["r²SCAN ground state and Kubo–Greenwood sums in our DFT code, 6 runs (100 atoms): 273 to 318 s each on 16 vCPUs (AMD EPYC).", "r²SCAN relaxation, perturbation theory and Allen–Feldman sums in our DFT code, 2 runs (100 atoms): 808 to 856 s each on 16 vCPUs (AMD EPYC)."]}